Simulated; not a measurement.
{"material": "monolayer WSSe (S side down) on Mg(0001)", "family": "contacts to monolayer semiconductors", "design": {"channel": "S-down-WSSe", "contact": "Mg", "face": null}, "system": "monolayer WSSe (S side down) on Mg(0001)", "channel": "WSSe (S side down)", "contact": "Mg", "contact_structure": "hcp", "contact_face": "(0001)", "method": "One unstrained sheet on a slab of the contact, relaxed in r²SCAN+rVV10 by our DFT code, with 0.1 eV of Gaussian smearing, from a structure that the learned potential PET-MAD had chosen and relaxed. The free sheet's HSE06 band edges, with spin–orbit shifts from r²SCAN in VASP, are placed by the electrostatic potential at the sheet's innermost atoms. The values are the cells' weighted mean.", "check_against_measurements": {"summary": "Against published spectra of 18 monolayers on clean conductors (such as those of Bruix et al.), hole barriers were 0.20 eV off (root mean square, and 0.64 at worst), and the change from one channel to another 0.13 eV off, while three monolayer transistors' electron barriers (Xing et al. and Liu et al.) were 0.16 to 0.63 eV under the calculated ones. The change from one contact to another is much less sure: in those spectra it was 0.23 eV off, no better than predicting no change (0.20), and in devices, mostly of thicker flakes that were calculated as one sheet, it was 0.34 eV off against 0.42, a gain that rests on one laboratory's series, with only 5 of 14 large calculated changes measured at half their size or more. One more measured contact gave no result, as its relaxation didn't settle. A later comparison, with one spectrum each of MoSSe, WSSe, PtTe₂, phosphorene, arsenene and PbI₂ (such as that of Sakano et al.), was worse: their hole barriers were 0.38 eV off (0.73 for phosphorene), and a change of channel 0.41 eV, against 0.73 for predicting none. Beyond those, only the dichalcogenides of Mo and W, PtSe₂, InSe and GaSe were compared. The other properties, the metallic compounds and most of the other contacts weren't.", "properties": {"electron barrier": {"bar": "missed, with an error of 0.23 eV in a change of contact in spectra, against 0.20 for predicting no change, though it met the bar in devices and, over all the spectra, for a change of channel", "least_change_taken_as_resolved": "0.45 eV"}, "hole barrier": {"bar": "missed, with an error of 0.23 eV in a change of contact in spectra, against 0.20 for predicting no change, though it met the bar in devices and, over all the spectra, for a change of channel", "least_change_taken_as_resolved": "0.45 eV"}}, "failed": {"a barrier's change between two contacts, against spectra": "an error in a change of 0.23 eV, against a bar of 0.40 and 0.20 for predicting no change, though it beat that against devices"}}, "limits": "This is an ideal, clean and static contact to an undoped sheet, unlike a metal that is evaporated straight onto one. The free sheet's edges are moved rigidly, which leaves out the contact's screening of the gap and the mixing of their states. Barriers read from transistors can be far lower. Only pure Fe, Co and Ni have spin, and no charge density wave is looked for, though a contact's free top layer can relax into one. The sheet can shift one thin slab's work function by up to about 0.3 eV.", "notes": ["its edges are moved with the potential at its middle, so once carriers enter a band that lies on one side, the barriers can be off by about 0.3 eV"], "definitions": "The electron barrier is the sheet's conduction edge less the Fermi level, and the hole barrier the Fermi level less its valence edge. The spacing is between the two facing planes of atoms. The work of separation parts the two without letting either relax.", "free_sheet": {"structure": "Janus 2H", "lattice_A": [3.233, 3.233], "ionisation_energy_eV": 5.964, "electron_affinity_eV": 4.034}, "values": {"electron_barrier_eV": 0.339, "hole_barrier_eV": 1.591, "work_function_of_slab_underside_eV": 3.894, "vacuum_level_change_on_adding_sheet_eV": -0.145, "rigid_work_of_separation_J_per_m2": 0.535, "spacing_between_outer_planes_A": 2.694}, "cells": [{"contact_thickness": "4 planes", "contact_strains": [0.0187, 0.0187], "area_A2": 9.05, "weight": 0.5, "values": {"electron_barrier_eV": 0.314, "hole_barrier_eV": 1.616, "work_function_of_slab_underside_eV": 3.855, "vacuum_level_change_on_adding_sheet_eV": -0.13, "rigid_work_of_separation_J_per_m2": 0.542, "spacing_between_outer_planes_A": 2.676}, "largest_force_eV_per_A": 0.026, "structure_from_learned_potential": {"cell_A": [[3.233, 0.0, 0.0], [-1.616, 2.8, 0.0], [0.0, 0.0, 27.521]], "symbols": ["W", "S", "Se", "Mg", "Mg", "Mg", "Mg"], "positions_A": [[1.618, 0.94, 18.813], [1.618, 2.807, 17.291], [1.619, 2.806, 20.521], [0.007, 0.001, 14.664], [0.0, 1.867, 12.154], [0.0, 0.0, 9.587], [0.0, 1.867, 7.0]]}, "structure_after_dft": {"cell_A": [[3.233, 0.0, 0.0], [-1.616, 2.8, 0.0], [0.0, 0.0, 27.521]], "symbols": ["W", "S", "Se", "Mg", "Mg", "Mg", "Mg"], "positions_A": [[1.626, 0.946, 18.86], [1.627, 2.813, 17.312], [1.626, 2.813, 20.566], [0.001, 0.004, 14.636], [0.0, 1.867, 12.096], [0.0, 0.0, 9.596], [0.0, 1.867, 7.007]]}}, {"contact_thickness": "5 planes", "contact_strains": [0.0187, 0.0187], "area_A2": 9.05, "weight": 0.5, "values": {"electron_barrier_eV": 0.363, "hole_barrier_eV": 1.567, "work_function_of_slab_underside_eV": 3.934, "vacuum_level_change_on_adding_sheet_eV": -0.16, "rigid_work_of_separation_J_per_m2": 0.528, "spacing_between_outer_planes_A": 2.713}, "largest_force_eV_per_A": 0.015, "structure_from_learned_potential": {"cell_A": [[3.233, 0.0, 0.0], [-1.616, 2.8, 0.0], [0.0, 0.0, 30.086]], "symbols": ["W", "S", "Se", "Mg", "Mg", "Mg", "Mg", "Mg"], "positions_A": [[1.616, 0.942, 21.378], [1.617, 2.808, 19.856], [1.617, 2.808, 23.086], [0.006, 0.001, 17.23], [0.0, 1.867, 14.721], [0.0, 0.0, 12.16], [0.0, 1.867, 9.586], [0.0, 0.0, 7.0]]}, "structure_after_dft": {"cell_A": [[3.233, 0.0, 0.0], [-1.616, 2.8, 0.0], [0.0, 0.0, 30.086]], "symbols": ["W", "S", "Se", "Mg", "Mg", "Mg", "Mg", "Mg"], "positions_A": [[1.621, 0.943, 21.479], [1.621, 2.81, 19.931], [1.621, 2.81, 23.182], [0.002, 0.003, 17.218], [0.0, 1.867, 14.65], [0.0, 0.0, 12.092], [0.0, 1.867, 9.539], [0.0, 0.0, 6.955]]}}], "notes_on_the_results": {"notes": ["the sheet is polar, so its ionisation energy and affinity are those of the side that faces the contact; on the free sheet's far side the vacuum level differs from that side's by −0.71 eV, in r²SCAN"]}, "run_times": ["starting structure from the learned potential PET-MAD, 2 runs (7 to 8 atoms): 16 s each on 16 vCPUs (AMD EPYC).", "r²SCAN+rVV10 relaxation in our DFT code, 2 runs (7 to 8 atoms): 18 to 25 s each on 16 vCPUs (Intel Xeon).", "r²SCAN+rVV10 single point in our DFT code, 2 runs (7 to 8 atoms): 12 to 31 s each on 16 vCPUs (AMD EPYC, Intel Xeon).", "r²SCAN+rVV10 single points on the whole and its two parts in our DFT code, 2 runs (7 to 8 atoms): 15 to 24 s each on 16 vCPUs (AMD EPYC, Intel Xeon)."]}